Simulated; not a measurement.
{"formula": "Co3Ge2", "space_group": "Cmcm", "property": "magnetic ground state among collinear orders", "method": {"name": "r²SCAN", "program": "dft", "known_error": "On metals of V to Ni other than oxides and halides in our tests, it told rightly whether a magnet has a net moment or is an antiferromagnet in 82 of 96, made strong magnets' net moments 14% too large on average, and gave moments to 13 of 22 that have no magnetic order. Its competing phases and elements may have used any of our builds. Put on one zero, their energies agreed within 0.13 meV per atom in nine of ten, but about one magnetic run in fifty ended in another state."}, "notes": ["The moments are spins alone, and a site's is that within a sphere whose radius is about 0.4 of its atom's shortest bond.", "A label such as Co1 counts that element's sites, in the structure's order.", "The polarisation is averaged over about 0.1 eV.", "Moments that are too large can reverse the polarisation's sign, as they do in iron.", "r²SCAN puts the magnetic metals Cr, Fe and Co too low in energy beside many of their compounds, so one that has been made can seem unstable, most of all where that element is among its competing phases.", "In our tests r²SCAN made most magnetic metals' net moments too large, a few by over half. A weak moment can be several times too large, and even a large one may not be real."], "caution": "Some of these results are doubtful; see the notes after them.", "values": {"magnetic_order": "ferrimagnetic", "kind_of_order_is_decided_in_this_method": true, "net_moment_μB_per_formula_unit": 1.36, "magnetisation_T": 0.25, "site_moments_μB": {"Co1": -0.68, "Co2": 1.15, "Ge2": -0.04}, "spin_polarisation_at_fermi_level_percent": 18, "list_of_orders": [{"order": "the ground state's order (spins opposed in all of the Co1–Co2 pairs at 2.64 Å, all at 2.74 Å and none of the Co1–Co1 pairs at 3.71 Å)", "energy_meV_per_magnetic_atom": 0}, {"order": "spins opposed in all of the Co1–Co2 pairs at 2.64 Å, none at 2.74 Å and all of the Co1–Co1 pairs at 3.71 Å", "energy_meV_per_magnetic_atom": 12.9}, {"order": "spins opposed in half of the Co1–Co2 pairs at 2.64 Å, half at 2.74 Å and none of the Co1–Co1 pairs at 3.71 Å", "energy_meV_per_magnetic_atom": 13.3}]}, "structure": {"cell": {"a": 2.916, "b": 11.761, "c": 7.291}, "sites": [["Co", "4c", 0, 0.471, 0.25], ["Co", "8f", 0, 0.3382, 0.5588], ["Ge", "4a", 0, 0, 0], ["Ge", "4c", 0, 0.2701, 0.25]], "relaxed_in": "r²SCAN", "starting_structure": "a calculated one from the Alexandria database"}, "ground_state": {"method": "r²SCAN", "program": "dft", "energy_above_hull_meV_per_atom": 142}, "notes_on_the_results": {"notes": ["By their coarse meshes of k-points, the list's energies can be several meV off.", "Another structure of this formula, one from OQMD in space group R-3m, lies 83 meV per atom below the crystal.", "Spins are opposed in all of the Co1–Co2 pairs at 2.64 Å and in none of the Co2–Co2 pairs at 2.68 Å.", "This is the lowest state found from 24 collinear starts. The list's distances and energies, per Co, are from rougher runs with fewer k-points, on the structure relaxed from parallel spins. Some spins of a parallel start turned over by themselves, so there is no relaxed parallel state to compare with. One of the rougher runs did end with its spins parallel on Co1 and Co2 with the smaller Co2 opposed (0.3 to 1.1 μB on Co), at +27 on the list's scale. The list leaves out further states, from +14.2 up."]}}